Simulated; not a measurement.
{"material": "bilayer ZnIn₂S₄ (group 160)", "family": "van der Waals bilayers", "design": {"layer": "ZnIn2S4 (group 160)"}, "joint": "bilayer ZnIn₂S₄ (group 160)", "method": "Two layers in vacuum, at 0 K, with their atoms and lattice relaxed in r²SCAN+rVV10 (PAW, 500 eV, and 700 eV for the lattice). They are also pressed up to 1.2 Å closer and relaxed again, and the lower minimum is kept. Stiffnesses are those between the layers' centres of mass, with each plane of atoms free to move as a whole, and that for shear is the mean of two directions. The parted layers keep the joint's lattice. Where a crystal has two unlike gaps that alternate, only one is calculated. What is given for one layer is the bottom one's, and the top one may differ. A gap under 0.05 eV is given as 0. None is given unless r²SCAN+rVV10's runs agree in each atom's moment and in the direct gap at the zone's centre, and HSE06 keeps the atoms' spins. No other stacking, magnetic order or charge-density wave is sought. The band gaps weren't checked against measurements.", "check_against_measurements": {"summary": "Against the shear modes of few-layer graphene, hBN and 18 stacks of chalcogenides, measured by Raman scattering or pump and probe, the mean shear stiffness was 38% off in a change between two of them, and it met the check's bar only without Bi₂Te₃ (Zhao et al., 2014), which had been set aside beforehand. It was too low in every case, and by 26 to 62% in the tellurides, among them MnBi₂Te₄ (Bartram et al., 2022), the only magnet or ternary, and one crystal's softer direction was threefold off (Froehlicher et al., 2017). Against breathing modes the normal stiffness was too low in 17 of 20 crystals, and most of its error is from Bi₂Te₃ and MnBi₂Te₄, whose measurements others contradict. The gap was 0.15 Å wider on average than 26 bulk crystals' (Crystallography Open Database), or 0.08 Å without the four whose outermost atoms are pnictogens. The work of separation missed its bar, and at 0.19 J/m² off in a change did no better than predicting none.", "properties": {"shear stiffness": {"bar": "met", "least_change_taken_as_resolved": "40%"}, "normal stiffness": {"bar": "missed, with an error in a change of 76% on all 20 crystals, against a bar of 28%, and 104% for predicting no change", "least_change_taken_as_resolved": "80%"}, "gap between the layers": {"bar": "missed, with an error in a change of 0.33 Å, against a bar of 0.15, and 0.64 for predicting no change", "least_change_taken_as_resolved": "0.35 Å"}}, "failed": {"work of separation": "an error in a change of 0.19 J/m², against a bar of 0.10 and 0.19 for predicting no change"}}, "start": "The layers began as they lie in a measured crystal, of space group 160 (the Crystallography Open Database's entry 8103710; Lappe et al., Zeitschrift für Kristallographie 117, 146, 1962). That structure has Zn on one face of each layer and In on the other, in tetrahedral sites that the two can share. Here its cell was first doubled, with rows of Zn and In alternating on both faces, and each layer's halves were given the same heights. That order is assumed, and isn't a measured one. No other is sought. Their gap began at 2.94 Å. Once relaxed, they were pressed 1.2 Å closer and relaxed again, which led to the same energy, within 0.002 J/m².", "spins": "The calculation has no spin polarisation.", "k_mesh": [14, 8], "values": {"normal_stiffness_GPa_per_nm": 47.6, "breathing_mode_per_cm": 22.1, "breathing_mode_share_of_rigid_motion": 0.99, "shear_stiffness_GPa_per_nm": 14.7, "shear_modes_per_cm": [11.9, 12.1], "gap_between_outermost_nuclei_angstrom": 2.934, "nearest_atoms": "S–In", "nearest_distance_angstrom": 3.71, "work_of_separation_J_per_m2": 0.29, "rigid_pull_angstrom_and_J_per_m2": [[-0.3595, 0.0589], [-0.1795, 0.0121], [0.0005, 0.0], [0.1805, 0.0083], [0.3605, 0.0277], [0.5405, 0.0519], [0.7205, 0.0775], [0.9005, 0.1022], [1.0805, 0.1249]], "one_layer_as_it_lies_in_the_joint": {"method": "HSE06 plus r²SCAN+rVV10's spin–orbit shift", "band_gap_eV": 2.97}, "bilayer": {"method": "HSE06 plus r²SCAN+rVV10's spin–orbit shift", "band_gap_eV": 2.79}}, "structure_before_relaxing": {"lattice_angstrom": [[3.85, 0.0, 0.0], [0.0, 6.6684, 0.0], [0.0, 0.0, 37.8]], "symbols": ["Zn", "S", "S", "In", "S", "In", "S", "In", "S", "S", "In", "S", "Zn", "S", "Zn", "S", "S", "In", "S", "In", "S", "In", "S", "S", "In", "S", "Zn", "S"], "positions_angstrom": [[0.0, 0.0, 16.571], [0.0, 2.223, 17.43], [0.0, 0.0, 14.2], [0.0, 2.223, 12.723], [1.925, 1.111, 11.247], [1.925, 1.111, 8.875], [0.0, 2.223, 8.017], [1.925, 3.334, 16.571], [1.925, 5.557, 17.43], [1.925, 3.334, 14.2], [1.925, 5.557, 12.723], [0.0, 4.446, 11.247], [0.0, 4.446, 8.875], [1.925, 5.557, 8.017], [1.925, 1.111, 28.925], [0.0, 0.0, 29.783], [1.925, 1.111, 26.553], [0.0, 0.0, 25.077], [0.0, 2.223, 23.6], [0.0, 2.223, 21.229], [0.0, 0.0, 20.37], [0.0, 4.446, 28.925], [1.925, 3.334, 29.783], [0.0, 4.446, 26.553], [1.925, 3.334, 25.077], [1.925, 5.557, 23.6], [1.925, 5.557, 21.229], [1.925, 3.334, 20.37]], "layer": [0, 0, 0, 0, 0, 0, 0, 0, 0, 0, 0, 0, 0, 0, 1, 1, 1, 1, 1, 1, 1, 1, 1, 1, 1, 1, 1, 1]}, "structure": {"lattice_angstrom": [[3.8634, 0.0, 0.0], [0.0, 6.6798, 0.0], [0.0, 0.0, 37.8]], "symbols": ["Zn", "S", "S", "In", "S", "In", "S", "In", "S", "S", "In", "S", "Zn", "S", "Zn", "S", "S", "In", "S", "In", "S", "In", "S", "S", "In", "S", "Zn", "S"], "positions_angstrom": [[0.0, -0.039, 16.448], [0.0, 2.096, 17.433], [0.0, 0.0, 14.087], [0.0, 2.22, 12.718], [1.932, 1.114, 11.325], [1.932, 1.057, 8.792], [0.0, 2.326, 7.972], [1.932, 3.389, 16.658], [1.932, 5.713, 17.315], [1.932, 3.323, 14.114], [1.932, 5.553, 12.71], [0.0, 4.43, 11.331], [0.0, 4.463, 8.955], [1.932, 5.416, 8.099], [1.932, 1.103, 28.845], [0.0, 0.15, 29.7], [1.932, 1.137, 26.469], [0.0, 0.014, 25.09], [0.0, 2.244, 23.685], [0.0, 2.178, 21.141], [0.0, -0.147, 20.485], [0.0, 4.509, 29.007], [1.932, 3.24, 29.827], [0.0, 4.452, 26.474], [1.932, 3.346, 25.081], [1.932, 5.567, 23.713], [1.932, 5.605, 21.351], [1.932, 3.471, 20.367]], "layer": [0, 0, 0, 0, 0, 0, 0, 0, 0, 0, 0, 0, 0, 0, 1, 1, 1, 1, 1, 1, 1, 1, 1, 1, 1, 1, 1, 1]}, "run_times": ["r²SCAN+rVV10 relaxation of the lattice in the DFT code, 2 runs (28 atoms): 239 to 510 s each on 32 vCPUs (Intel Xeon).", "r²SCAN+rVV10 relaxation, 3 runs (14 to 28 atoms): 22 to 125 s each on 32 vCPUs (Intel Xeon).", "r²SCAN+rVV10 single points, 19 runs (28 atoms): 38 to 561 s each on 32 vCPUs (Intel Xeon).", "r²SCAN+rVV10, also with spin–orbit coupling, and HSE06 band edges, 2 runs (14 to 28 atoms): 127 to 220 s each on 32 vCPUs (Intel Xeon)."]}